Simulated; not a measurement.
{"formula": "MgAl2S4", "space_group": "Pnma", "property": "Seebeck coefficient against doping and temperature", "of": {"carriers": "holes"}, "method": {"name": "Boltzmann equation at a constant relaxation time, on r²SCAN's bands with spin–orbit coupling", "program": "Our DFT code and BoltzTraP2 26.3.1", "known_error": "In our only tests with gaps over 1 eV in r²SCAN, on three oxides and TiCoSb, whose gaps reach 2.2 eV, it fell short of all 14 measured coefficients, typically by a third. Our checks add no k-points between the lines that a note describes, so a value can occasionally be off by several times what they show, above all where many bands cross near an edge, as in a supercell."}, "notes": ["Each mass is that of one parabolic band with as many holes and the same conductivity or Seebeck coefficient.", "The values without an axis are for grains of all orientations side by side.", "While one sign of carrier conducts, the coefficient depends on how the relaxation time changes with energy, and not on its length. The second set of values has scattering in proportion to the density of states, which in doped crystals missed measurements by more, nearly always falling short, and sometimes had the wrong sign.", "Doping only moves the Fermi level in the static crystal's bands, which is crude at 10²¹ per cm³. Phonon drag and polarons are left out, and whether the crystal can be so doped or so heated isn't calculated.", "The remaining notes are on the crystal's structure and ground state.", "The gap in r²SCAN is typically 20 to 30% too narrow, by our tests."], "caution": "Some of these results are doubtful; see the notes after them.", "structure": {"cell": {"a": 12.549, "b": 7.234, "c": 5.925}, "sites": [["Mg", "4c", 0.2347, 0.25, 0.4979], ["Al", "4a", 0, 0, 0], ["Al", "4c", 0.4149, 0.25, 0.91], ["S", "4c", 0.0739, 0.25, 0.7711], ["S", "4c", 0.4158, 0.25, 0.2868], ["S", "8d", 0.158, 0.5048, 0.2396]], "relaxed_in": "r²SCAN", "starting_structure": "a measured one from the Crystallography Open Database"}, "values": {"net_doping_per_cm3": [1e+18, 1e+19, 1e+20, 1e+21], "seebeck_coefficient_microvolt_per_K": {"300 K": [674, 476, 282, 112], "600 K": [760, 562, 364, 174], "900 K": [800, 602, 404, 208]}, "seebeck_coefficient_with_scattering_by_density_of_states_microvolt_per_K": {"300 K": [620, 422, 229, 75], "600 K": [708, 510, 314, 130], "900 K": [755, 557, 359, 167]}, "seebeck_coefficient_by_axis_microvolt_per_K": {"a": {"300 K": [654, 456, 261, null], "600 K": [747, 549, 352, 168], "900 K": [794, 596, 398, 206]}, "b": {"300 K": [695, 497, 303, 122], "600 K": [769, 570, 372, 176], "900 K": [800, 602, 404, 205]}, "c": {"300 K": [672, 474, 280, 112], "600 K": [764, 566, 368, 181], "900 K": [809, 611, 413, 218]}}, "conductivity_over_relaxation_time_1e18_per_ohm_m_s": {"300 K": [0.015, 0.15, 1.5, 15], "600 K": [0.014, 0.14, 1.4, 13], "900 K": [0.012, 0.12, 1.2, 11]}, "conductivity_over_relaxation_time_by_axis_1e18_per_ohm_m_s": {"a": {"300 K": [0.018, 0.18, 1.8, null], "600 K": [0.014, 0.14, 1.4, 13], "900 K": [0.012, 0.12, 1.2, 11]}, "b": {"300 K": [0.019, 0.19, 1.9, 21], "600 K": [0.019, 0.19, 1.9, 19], "900 K": [0.017, 0.17, 1.7, 16]}, "c": {"300 K": [0.0087, 0.087, 0.86, 8.1], "600 K": [0.0078, 0.078, 0.78, 7.4], "900 K": [0.007, 0.069, 0.69, 6.6]}}, "fermi_level_below_the_valence_band_top_eV": {"300 K": [-0.14, -0.08, -0.02, 0.08], "600 K": [-0.33, -0.22, -0.09, 0.05], "900 K": [-0.55, -0.37, -0.19, 0.0]}, "conductivity_mass_in_electron_masses": {"300 K": [1.8, 1.8, 1.9, 1.9], "600 K": [2.0, 2.0, 2.1, 2.2], "900 K": [2.4, 2.4, 2.4, 2.5]}, "seebeck_mass_in_electron_masses": {"300 K": [4.1, 4.1, 4.1, 4.1], "600 K": [3.9, 3.9, 3.9, 3.8], "900 K": [3.6, 3.6, 3.6, 3.4]}, "highest_power_factor_over_relaxation_time_1e10_W_per_m_K2_s": {"300 K": 19, "600 K": 39, "900 K": 48}, "doping_at_that_power_factor_per_cm3": {"300 K": 7e+20, "600 K": 1e+21, "900 K": 1e+21}, "seebeck_coefficient_at_that_power_factor_microvolt_per_K": {"300 K": 140, "600 K": 174, "900 K": 208}, "gap_of_these_bands_eV": 3.53}, "ground_state": {"method": "r²SCAN", "program": "our DFT code", "energy_above_hull_meV_per_atom": 0, "magnetic_order": "none"}, "notes_on_the_results": {"notes": ["The bands have a gap of 3.53 eV, against a gap of 3.53 eV without spin–orbit coupling.", "The sums count the calculated bands' states within 1.2 eV of the band edges, with BoltzTraP2's limit on the Fermi function's argument (fd._FD_XMAX) set to 60. For the second set, our script finds the mean squared velocity at each energy in bins of 0.005 meV, on up to eight randomly shifted k-meshes.", "BoltzTraP2 interpolated the bands from 287 k-points that symmetry leaves distinct, and misses further points near the edges by about 2 meV. The crystal's lattice planes lie up to 12.5 Å apart, so each k-point near a band edge was put on a line of 12 across the zone, at right angles to those planes. As a check, the sums were repeated with lines of half as many, and with a Fourier series that is smoother from one line to the next, each time with other random shifts. That changes the given tables of Seebeck coefficients and conductivities by 5% or less, with a coefficient's size taken as at least 86 μV/K and at most 500. Any that it changes by over 5%, or doesn't give, is null, as is an axis's coefficient wherever its conductivity is. So is any mass or power factor that rests on one, or itself changes by over 10%, or whose best doping isn't settled.", "The highest power factor is sought among the dopings of 10¹⁷ to 10²¹ per cm³ that give the coefficient the carriers' own sign, and leave the Fermi level within 0.5 eV of the gap. At 600 and 900 K it is still rising at one of those limits.", "The remaining notes are on the crystal's structure and ground state.", "Only estimates put some other structures of this formula higher, so one may still be lower. They rest on stored DFT results in ABINIT's r²SCAN, shifted by a fit to the scale of our DFT code's r²SCAN. Only the shift depends on structures that a learned potential relaxed."]}, "run_times": {"this_property": ["Our DFT code, r²SCAN+SOC single point with band energies, 4 runs (28 atoms, 16 k-points): from 27 s (bands at 24 k-points) to 2.0 min (bands at 112 k-points) on 16 vCPUs, summing to 4.5 min.", "BoltzTraP2, band interpolation and Boltzmann transport, 3 runs (28 atoms, 23 bands): from 34 s to 38 s (both of those: 287 irreducible k-points) on 4 vCPUs (AMD EPYC), summing to 1.8 min.", "Together these used 80 vCPU-minutes."]}}